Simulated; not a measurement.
{"formula": "Ca2GeO4", "space_group": "I4/mmm", "property": "core-level binding energy in X-ray photoemission", "of": {"line": "Ca 2p3/2"}, "method": {"name": "HSE06 without the valence electrons' spin–orbit coupling, with a core electron taken out of one atom in a supercell of 63 atoms, and the valence electrons relaxed (ΔSCF)", "program": "dft", "known_error": "In our tests without moments, this calculation in HSE06 missed 25 measured lines of B to Ti by 0.45 eV on average, mostly on the low side."}, "notes": ["The hole leaves the supercell charged. The DFT code adds 0.63 eV for its periodic images, with the electrons' permittivity of 3.7 that it gives in r²SCAN.", "Counted from the valence band's top, an energy tells as much of that top as of the atom's charge, and a spectrum that is counted from the Fermi level would lie higher.", "The energies are the calculation's own, with no measured line to set their scale. In the supercell, the DFT code's search for a lower state of the electrons was off. Satellites, vibrations and surfaces are left out.", "The remaining notes are on the crystal's structure and ground state.", "A real form can lie above another if it is made at high pressure or temperature. DFT can also misrank two forms, as r²SCAN puts rutile above anatase, and hcp Co above bcc.", "The gap in r²SCAN is typically 20 to 30% too narrow, by our tests."], "structure": {"cell": {"a": 3.73, "c": 11.706}, "sites": [["Ca", "4e", 0, 0, 0.3543], ["Ge", "2a", 0, 0, 0], ["O", "4c", 0, 0.5, 0], ["O", "4e", 0, 0, 0.1614]], "relaxed_in": "r²SCAN", "starting_structure": "a calculated one from the Materials Project"}, "values": {"binding_energy_from_the_valence_band_top_eV": 343.25, "counted_from": "the valence band's top"}, "ground_state": {"method": "r²SCAN", "program": "dft", "energy_above_hull_meV_per_atom": 99, "magnetic_order": "none"}, "notes_on_the_results": {"notes": ["The same calculation in plain r²SCAN gives 346.45 eV. Part of that difference is the core's own, and alike in all of the element's crystals.", "The remaining notes are on the crystal's structure and ground state.", "The crystal lies 99 meV per atom above another structure of this formula, a measured one (COD 2104154) in space group Pnma."]}, "run_times": {"this_property": ["HSE06 single point (7 atoms, 72 k-points): 6 s on 16 vCPUs (Intel Xeon).", "r²SCAN DFPT permittivity and Born charges with their ground state (7 atoms, 100 k-points, further k-points of its own for the field's response): 17 s on 4 vCPUs (Intel Xeon).", "pydefect, image-charge correction: 1 s on 4 vCPUs (Intel Xeon).", "HSE06 ΔSCF core-level binding energy from a ground state and a spin-polarised core-hole run (63 atoms, 2×2×2 k-mesh): 13 min on 16 vCPUs (AMD EPYC).", "r²SCAN single point (7 atoms, 72 k-points): 4 s on 4 vCPUs (Intel Xeon).", "r²SCAN ΔSCF core-level binding energy from a ground state and a spin-polarised core-hole run (63 atoms, 2×2×2 k-mesh): 30 s on 16 vCPUs (AMD EPYC).", "Together these used 3.6 vCPU-hours."]}}